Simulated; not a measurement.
{"material": "amorphous SiO₂/largely crystalline HfO₂ with an oxide layer of 50% Sn and 50% Ti, at 10.9×10¹⁴ cations/cm²", "family": "thinner and thicker dipole layers between amorphous silica and largely crystalline hafnia", "design": {"dopant": "Ti", "codopant": "Sn", "share": 50, "cations": 12}, "added_cations_1e14_per_cm2": {"Sn": 5.44, "Ti": 5.44}, "method": "Learned potentials made this structure. NEP89 quenched the two films, and PET-MAD relaxed them, and then, with every mass set to 25 u, melted the middle of the stack at 5000 K, held it at 3200 K for 4.5 ps, cooled it to 1400 K in 9 ps and then to 100 K, and relaxed it. r²SCAN at 500 eV (PAW, Γ point, dipole correction) then relaxed it for up to 12 steps, towards 0.12 eV/Å. Atoms tagged 0 stayed where the potentials put them, and those tagged 2 moved as one body. The undoped stacks' and crystalline oxides' values were calculated beforehand in the DFT code, with the same PAW files. A threshold shift is the vacuum step of a blank, which is the same stack with a layer of HfO₂, less this stack's. The blank's layer has as many cations as this one. What HSE06 adds to the blank is taken from a blank with eight. No cell was tested for whether bonds still join the silica to the hafnia.", "check_against_measurements": "At this dose the method failed its check. With La, Al and Y, mean shifts from the blank were 0.37 V off, where predicting no shift gives 0.29, though the three came out in the measured order. From the stack with no layer, which wasn't the check's zero, they were 0.20 V off. The measured values were interpolated or scaled from other doses, and the other elements and quantities are unchecked at this one. No measured shift was compared for Sn. Measured with Ti alone, in other stacks: about +0.25 V for 1 nm of its oxide (Maeng et al., Applied Physics Letters 96, 082905, 2010).", "limits": "There is no silicon channel, gate metal or fixed charge, and the layer was put at the interface by hand. The potentials have no explicit long-range electrostatics. PET-MAD's energies favour large dipoles more than r²SCAN's do, so it probably exaggerates differences between layers. The slab's free faces can set its gap. The melt's height is fixed by an assumed volume for each oxide, which the added thickness mostly repeats.", "note": "This is one small glass. Its step scatters from glass to glass by 0.6 to 1.2 V, depending on the layer, so only the mean of many is a prediction. A state's shares are as the DFT code divides it among the atoms, and another division would give other shares.", "zero_of_the_shifts": "The blank only adds HfO₂ to HfO₂, which should shift nothing, yet its vacuum step lies 0.41 ± 0.05 V from that of the stack with no layer, for an unknown cause. So the zero of these shifts is unsure by about that much, and those from the blank were mostly more negative than the measured ones. This layer's mean shift is negative from the blank and positive from the stack with no layer, so the calculation doesn't show which way it moves a threshold.", "threshold_shift_of_all_cells_V": {"mean": -0.137, "standard_error": 0.065, "cells": 120, "mean_from_the_stack_with_no_layer": 0.294}, "r2SCAN": {"vacuum_step_hafnia_less_silica_eV": -1.882, "slab_gap_eV": 3.074, "highest_filled_state_shares": {"O": 0.95, "Si": 0.02, "Hf": 0.0, "Sn": 0.01, "Ti": 0.01}, "lowest_empty_state_shares": {"O": 0.22, "Si": 0.0, "Hf": 0.01, "Sn": 0.04, "Ti": 0.72}, "threshold_shift_V": -0.205, "largest_force_left_eV_per_angstrom": 0.105, "dopants": {"Sn": {"effective_coordination_number": 5.02, "oxygen_bond_angstrom": 2.031, "share_of_its_oxygens_on_Si": 0.23, "share_of_its_oxygens_on_Hf": 0.41}, "Ti": {"effective_coordination_number": 4.51, "oxygen_bond_angstrom": 1.898, "share_of_its_oxygens_on_Si": 0.2, "share_of_its_oxygens_on_Hf": 0.44}}, "Si_O_Si_bridges": 43, "oxygens_on_one_Si": 10, "O_O_bonds": 0}, "structure_from_the_learned_potentials": {"cell_angstrom": [10.5, 10.5, 30.0], "elements": "O O Si O Si O O O O O Si Si O O O O O O O Si O O Si O O O O O Si O O O O Si O Si O Si O O Si O O O Si O O O Si O Si Si Si Si Si O O O O O O O O O Si Si Si Si O Si O Si O O O Hf O O O O O O O Hf Hf O O O O O Hf Hf O O O O O O Hf Hf O O Hf O Hf O O Hf Hf O Hf Hf O O Hf O Hf O O Hf O O O O O O Hf O Hf O O Hf O O O Hf O Hf Hf O O Hf Hf O Sn Sn O O O O O Ti O Ti O Ti O O Sn Sn Sn O Ti O O O Ti Ti O O O O O O O O O Sn O O", "tags": "111011001000011111000100110010101011101010011011010000000011000001111111212212121112222111212211112111111221122112221222212122221122111211222112111111111111111111111111111111111111", "positions_angstrom": [[2.002, 3.973, 11.797], [10.173, 4.241, 9.298], [2.328, 0.501, 9.348], [2.556, 7.418, 8.571], [2.323, 2.388, 11.707], [1.799, 0.149, 15.466], [2.048, 0.667, 7.744], [3.734, 3.728, 5.81], [1.671, 9.567, 9.682], [0.396, 8.59, 7.526], [4.088, 7.032, 8.22], [5.14, 9.681, 6.691], [4.251, 5.845, 7.133], [1.594, 1.788, 13.055], [5.759, 6.736, 11.801], [9.192, 5.374, 19.255], [10.458, 7.705, 9.793], [0.381, 6.062, 11.52], [7.866, 5.01, 7.421], [4.957, 4.532, 6.495], [5.914, 10.472, 7.893], [8.16, 0.016, 9.27], [1.022, 4.642, 8.384], [4.654, 8.32, 7.431], [7.482, 4.251, 9.773], [6.436, 8.736, 9.998], [7.579, 8.41, 7.722], [7.849, 2.363, 8.161], [8.801, 3.973, 13.374], [9.134, 9.117, 5.649], [10.074, 4.468, 14.261], [1.551, 3.405, 7.472], [8.088, 6.792, 10.508], [1.189, 8.236, 8.874], [5.184, 8.223, 19.006], [9.646, 7.102, 11.071], [3.943, 2.165, 11.618], [7.139, 3.821, 8.241], [3.038, 6.475, 11.591], [9.204, 5.132, 5.278], [1.848, 5.447, 11.146], [6.347, 9.361, 5.616], [3.873, 10.435, 6.018], [2.036, 5.152, 9.526], [7.364, 5.557, 15.321], [7.524, 7.031, 5.535], [7.432, 9.912, 13.705], [1.726, 1.667, 10.338], [2.306, 0.413, 6.16], [3.923, 0.478, 9.654], [7.704, 5.474, 5.873], [7.001, 9.549, 8.716], [0.225, 5.644, 5.666], [2.143, 3.384, 5.93], [7.676, 8.526, 6.096], [5.615, 3.677, 7.712], [6.231, 4.824, 5.466], [2.024, 1.841, 5.427], [5.248, 6.613, 9.331], [8.92, 2.193, 10.493], [0.423, 7.21, 5.21], [0.58, 5.734, 7.26], [1.295, 9.807, 5.494], [1.266, 4.502, 5.101], [0.193, 8.676, 5.935], [4.32, 6.759, 12.603], [6.44, 7.151, 10.387], [7.763, 1.54, 9.575], [9.346, 7.957, 12.443], [8.977, 3.816, 10.331], [9.021, 4.386, 11.829], [4.883, 1.074, 10.836], [9.239, 6.826, 23.064], [2.264, 2.669, 19.169], [7.49, 9.578, 24.838], [5.742, 8.289, 24.458], [7.54, 5.41, 21.246], [2.244, 4.306, 22.874], [3.943, 8.051, 21.043], [3.993, 1.896, 24.897], [8.601, 6.617, 15.324], [8.777, 10.354, 19.02], [0.106, 4.424, 16.973], [9.246, 3.047, 24.462], [0.491, 0.462, 23.364], [5.747, 4.297, 22.877], [0.495, 1.896, 24.891], [7.49, 4.366, 16.519], [0.365, 0.19, 21.104], [5.759, 0.29, 19.377], [9.24, 8.29, 24.456], [9.185, 9.287, 20.808], [3.987, 9.58, 24.832], [7.491, 7.138, 24.885], [0.543, 2.881, 21.007], [9.328, 7.899, 19.325], [4.063, 2.916, 20.946], [7.356, 8.154, 20.853], [7.491, 5.707, 23.358], [7.426, 1.403, 19.508], [3.996, 0.168, 21.215], [3.996, 5.448, 21.148], [5.618, 9.283, 20.756], [0.488, 5.418, 21.168], [2.276, 9.227, 20.743], [3.988, 7.14, 24.884], [3.991, 4.335, 24.83], [2.308, 4.076, 20.735], [0.707, 1.464, 19.563], [0.487, 9.581, 24.829], [3.99, 5.709, 23.358], [7.589, 6.667, 19.488], [7.532, 2.945, 20.793], [7.495, 1.894, 24.899], [3.992, 0.462, 23.37], [0.493, 4.336, 24.825], [5.557, 7.97, 17.015], [5.745, 9.548, 22.88], [2.242, 6.828, 23.06], [5.746, 3.044, 24.465], [2.244, 1.576, 23.076], [9.772, 1.74, 15.705], [5.741, 6.822, 23.068], [0.541, 8.148, 21.001], [2.239, 9.552, 22.874], [9.244, 4.301, 22.875], [2.244, 3.048, 24.46], [5.744, 1.573, 23.083], [3.996, 1.47, 19.483], [2.045, 6.397, 15.657], [9.242, 1.576, 23.078], [7.493, 0.459, 23.371], [5.779, 5.687, 19.363], [8.655, 9.569, 15.93], [9.531, 2.546, 19.0], [2.24, 8.292, 24.453], [7.583, 1.957, 17.533], [5.747, 4.178, 20.706], [0.49, 5.711, 23.352], [7.496, 4.334, 24.833], [9.235, 9.551, 22.878], [9.302, 4.048, 20.763], [0.567, 6.707, 19.479], [0.492, 7.14, 24.88], [3.902, 5.596, 15.662], [9.158, 3.147, 17.035], [7.572, 0.196, 21.255], [0.143, 7.165, 17.351], [4.166, 6.498, 17.462], [2.284, 7.875, 19.158], [6.258, 1.679, 10.2], [9.206, 8.753, 14.1], [4.36, 1.367, 17.319], [3.878, 6.722, 19.497], [5.368, 10.413, 11.841], [0.642, 1.111, 14.456], [2.306, 5.46, 19.279], [4.292, 0.536, 14.047], [0.039, 5.911, 15.62], [5.852, 2.772, 16.834], [3.847, 0.122, 15.889], [5.657, 2.88, 18.976], [8.096, 0.967, 14.604], [7.442, 7.757, 17.709], [4.17, 5.605, 13.718], [6.656, 1.731, 15.224], [5.443, 9.745, 13.514], [9.132, 9.054, 17.598], [3.372, 8.888, 16.746], [10.011, 10.397, 13.779], [5.986, 6.377, 15.634], [4.373, 3.766, 16.067], [4.384, 8.225, 13.326], [0.342, 9.721, 17.629], [2.34, 0.178, 19.303], [0.241, 8.032, 14.881], [7.439, 4.724, 13.93], [1.477, 8.474, 16.491], [8.607, 2.351, 13.462], [5.583, 9.456, 15.699]]}, "structure_after_r2SCAN": {"cell_angstrom": [10.5, 10.5, 30.0], "elements": "O O Si O Si O O O O O Si Si O O O O O O O Si O O Si O O O O O Si O O O O Si O Si O Si O O Si O O O Si O O O Si O Si Si Si Si Si O O O O O O O O O Si Si Si Si O Si O Si O O O Hf O O O O O O O Hf Hf O O O O O Hf Hf O O O O O O Hf Hf O O Hf O Hf O O Hf Hf O Hf Hf O O Hf O Hf O O Hf O O O O O O Hf O Hf O O Hf O O O Hf O Hf Hf O O Hf Hf O Sn Sn O O O O O Ti O Ti O Ti O O Sn Sn Sn O Ti O O O Ti Ti O O O O O O O O O Sn O O", "tags": "111011001000011111000100110010101011101010011011010000000011000001111111212212121112222111212211112111111221122112221222212122221122111211222112111111111111111111111111111111111111", "positions_angstrom": [[2.057, 3.956, 11.788], [10.176, 4.239, 9.276], [2.328, 0.49, 9.336], [2.556, 7.418, 8.571], [2.374, 2.375, 11.678], [1.895, 0.018, 15.38], [2.048, 0.667, 7.744], [3.734, 3.728, 5.81], [1.656, 9.567, 9.691], [0.396, 8.59, 7.526], [4.088, 7.032, 8.22], [5.14, 9.681, 6.691], [4.251, 5.845, 7.133], [1.675, 1.748, 13.026], [5.822, 6.707, 11.764], [9.316, 5.178, 19.07], [10.477, 7.659, 9.771], [0.424, 6.028, 11.5], [7.866, 5.01, 7.421], [4.957, 4.532, 6.495], [5.914, 10.472, 7.893], [8.172, 0.004, 9.259], [1.022, 4.642, 8.384], [4.654, 8.32, 7.431], [7.482, 4.234, 9.774], [6.466, 8.714, 9.994], [7.579, 8.41, 7.722], [7.849, 2.363, 8.161], [8.874, 3.851, 13.288], [9.134, 9.117, 5.649], [10.158, 4.306, 14.17], [1.551, 3.405, 7.472], [8.115, 6.738, 10.433], [1.189, 8.236, 8.874], [5.279, 8.073, 18.838], [9.664, 7.024, 11.016], [3.988, 2.136, 11.603], [7.139, 3.821, 8.241], [3.081, 6.458, 11.559], [9.204, 5.132, 5.278], [1.891, 5.425, 11.128], [6.347, 9.361, 5.616], [3.873, 10.435, 6.018], [2.056, 5.133, 9.513], [7.468, 5.413, 15.245], [7.524, 7.031, 5.535], [7.516, 9.823, 13.595], [1.754, 1.674, 10.321], [2.306, 0.413, 6.16], [3.923, 0.445, 9.642], [7.704, 5.474, 5.873], [7.001, 9.549, 8.716], [0.225, 5.644, 5.666], [2.143, 3.384, 5.93], [7.676, 8.526, 6.096], [5.615, 3.677, 7.712], [6.231, 4.824, 5.466], [2.024, 1.841, 5.427], [5.263, 6.602, 9.312], [8.94, 2.175, 10.464], [0.423, 7.21, 5.21], [0.58, 5.734, 7.26], [1.295, 9.807, 5.494], [1.266, 4.502, 5.101], [0.193, 8.676, 5.935], [4.381, 6.704, 12.548], [6.476, 7.122, 10.338], [7.776, 1.524, 9.56], [9.343, 7.855, 12.388], [8.987, 3.792, 10.291], [9.072, 4.368, 11.78], [4.9, 1.044, 10.8], [9.372, 6.623, 22.884], [2.389, 2.498, 19.001], [7.623, 9.376, 24.658], [5.876, 8.087, 24.278], [7.68, 5.228, 21.063], [2.377, 4.103, 22.694], [4.064, 7.858, 20.88], [4.127, 1.693, 24.717], [8.715, 6.451, 15.251], [8.898, 10.175, 18.856], [0.22, 4.251, 16.833], [9.379, 2.845, 24.282], [0.624, 0.259, 23.184], [5.881, 4.095, 22.698], [0.628, 1.693, 24.711], [7.583, 4.237, 16.456], [0.497, -0.002, 20.927], [5.888, 0.12, 19.214], [9.374, 8.088, 24.276], [9.31, 9.101, 20.638], [4.12, 9.378, 24.652], [7.624, 6.936, 24.705], [0.679, 2.684, 20.849], [9.453, 7.71, 19.17], [4.198, 2.736, 20.782], [7.475, 7.976, 20.668], [7.624, 5.504, 23.178], [7.547, 1.224, 19.344], [4.121, -0.024, 21.038], [4.129, 5.262, 20.971], [5.738, 9.099, 20.579], [0.612, 5.224, 20.985], [2.4, 9.043, 20.563], [4.122, 6.938, 24.704], [4.125, 4.133, 24.65], [2.439, 3.89, 20.56], [0.835, 1.286, 19.396], [0.62, 9.379, 24.649], [4.123, 5.506, 23.178], [7.728, 6.479, 19.318], [7.66, 2.764, 20.622], [7.629, 1.691, 24.719], [4.125, 0.259, 23.19], [0.626, 4.134, 24.646], [5.665, 7.829, 16.862], [5.878, 9.346, 22.7], [2.375, 6.626, 22.88], [5.879, 2.842, 24.285], [2.378, 1.374, 22.896], [9.861, 1.598, 15.581], [5.874, 6.62, 22.888], [0.671, 7.958, 20.83], [2.372, 9.349, 22.694], [9.377, 4.098, 22.695], [2.378, 2.845, 24.28], [5.878, 1.37, 22.903], [4.118, 1.298, 19.325], [2.138, 6.194, 15.503], [9.375, 1.374, 22.898], [7.626, 0.257, 23.191], [5.91, 5.524, 19.193], [8.756, 9.423, 15.804], [9.655, 2.372, 18.846], [2.374, 8.09, 24.274], [7.704, 1.781, 17.371], [5.877, 4.006, 20.527], [0.624, 5.508, 23.172], [7.629, 4.132, 24.653], [9.369, 9.349, 22.698], [9.434, 3.856, 20.588], [0.7, 6.528, 19.313], [0.625, 6.938, 24.7], [4.0, 5.437, 15.54], [9.258, 3.004, 16.904], [7.712, 0.016, 21.08], [0.268, 6.984, 17.213], [4.268, 6.34, 17.322], [2.405, 7.708, 18.978], [6.272, 1.662, 10.184], [9.298, 8.661, 14.018], [4.464, 1.219, 17.183], [3.999, 6.546, 19.328], [5.405, 10.356, 11.767], [0.737, 0.98, 14.371], [2.437, 5.289, 19.118], [4.374, 0.454, 13.959], [0.146, 5.748, 15.49], [5.962, 2.618, 16.692], [3.937, -0.036, 15.772], [5.785, 2.718, 18.811], [8.179, 0.87, 14.46], [7.548, 7.619, 17.572], [4.275, 5.5, 13.613], [6.729, 1.633, 15.068], [5.527, 9.666, 13.415], [9.238, 8.878, 17.459], [3.474, 8.688, 16.534], [10.114, 10.278, 13.654], [6.094, 6.247, 15.512], [4.481, 3.615, 15.938], [4.433, 8.154, 13.304], [0.454, 9.538, 17.499], [2.47, 0.007, 19.134], [0.352, 7.89, 14.748], [7.508, 4.558, 13.873], [1.576, 8.305, 16.345], [8.705, 2.229, 13.325], [5.705, 9.368, 15.615]]}, "run_times": ["melt and quench of 2 cells with the learned potential PET-MAD, 64 runs (180 atoms): 2,502 to 6,397 s each on 4 vCPUs (AMD EPYC, Intel Xeon).", "r²SCAN relaxation, 127 runs (180 atoms): 124 to 801 s each on 16 vCPUs (AMD EPYC, Intel Xeon).", "HSE06 single point, 4 runs (180 atoms): 538 to 1,555 s each on 16 vCPUs (AMD EPYC, Intel Xeon)."]}